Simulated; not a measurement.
{"material": "amorphous Ti₀.₉Hf₀.₁O₂ on monolayer MoS₂", "family": "amorphous insulators on monolayer channels", "design": {"channel": "MoS2", "host": "Ti", "guest": "Hf", "share": 0.1, "nitrogen": 0}, "what": "one periodic stack of amorphous Ti₀.₉Hf₀.₁O₂ and monolayer MoS₂, with two interfaces", "formula": "Hf4Mo12Ti34H8O80S24", "method": "A stack is periodic, with one perfect trigonal prismatic sheet of 12 formula units between the two faces of a film of the insulator. The film was melted and quenched alone by the learned potential PET-MAD, with every mass set to 25 u, and four hydrogens on each face, which extra anions balance (two H₂O in an oxide). Restraints kept it within 21 Å, the anions apart, and each hydrogen on an anion near its face. That potential, with D3's dispersion, laid the sheet on the film and set the stack's height. Then r²SCAN+rVV10 relaxed its atoms for up to about eight steps at Γ, and r²SCAN at one other k-point lined up the sheet and the film's middle by the potentials at their atoms. The insulator's edges are medians over 6 cells of the glass alone, which PET-MAD quenched and r²SCAN relaxed. They are from PBE0 with 1/ε∞ of exact exchange, in one snapshot of PET-MAD's zero-point and 300 K vibrations. The sheet is cut from the 2H crystal, as r²SCAN+rVV10 relaxes that. Its edges are the free sheet's in HSE06, each moved as spin–orbit coupling moves r²SCAN's. The code is our DFT code, but for the crystal, the spin–orbit shifts and the glass's ε∞, which are VASP's.", "check_against_measurements": {"summary": "This method failed its check, against 20 barriers for holes by photoemission on MoS₂ and WS₂ of one or more layers. A change of insulator was 1.31 eV off (root mean square), where 0.5 was allowed and predicting no change gives 1.28. The values were 1.0 eV off, and the worst, one each of TiO₂ and ZnO, 2.5 eV. Three changes of channel on silica were 0.95 eV off, against 0.57. Six conduction edges by internal photoemission were from 0.4 eV too low to 1.4 eV too high. These figures are from before hydrogen was tethered to the anions in the melt. The channel's gap, which the barrier for electrons subtracts, is unchecked, as are the density, the permittivity and the bonds.", "properties": {}}, "caveats": ["The barriers rest on the dipoles of the film's faces, which the potential and the assumed amount of hydrogen set, and the standard errors leave that out. The potential feels no long-range field, and nothing keeps a film unpolarised. So a stack's barriers are for the film's middle, between faces whose own can differ by 2 eV. An insulator that is grown on a sheet may meet it quite differently, and its screening of the sheet's gap isn't included.", "A stack has a gap if r²SCAN gives it over 0.3 eV at its one k-point. The others are averaged in, and the mean is unsound if they are the majority.", "By our own rule, a cell is partly crystallised if its cations' strongest Bragg peak is over half a perfect crystal's. Glassy ones have 0.15 to 0.4 of it, and some lie between.", "The hybrid's gaps of these glasses can miss those of real films by about 2 eV either way. Silica's is 9.9 eV against a measured 8.9 (Afanas'ev and Stesmans, 2000).", "The quick quench leaves defects in some films, such as molecules of water, or silicon with under four anions."], "against_photoemission": "This very pair wasn't compared. In the check's TiO₂ on monolayer MoS₂, the barrier for holes is within 0.1 eV of one group's measured value. In the check's TiO₂ on multilayer MoS₂, the barrier for holes is 2.49 eV above one group's measured value. Those two groups' measurements conflict by about 2.5 eV, once the calculated change with thickness is allowed for. This design may miss by another amount.", "this_stack": {"electron_barrier_ev": 0.462, "hole_barrier_ev": 2.12, "r2scan_gap_at_one_k_point_ev": 1.862}, "mean_of_all_stacks": {"electron_barrier_ev": 0.544, "hole_barrier_ev": 2.038, "percent_with_a_gap": 100.0}, "partly_crystallised": false, "strongest_bragg_peak_of_the_cations": 0.36, "closest_pair_across_without_hydrogen": {"atoms": "S–O", "angstrom": 2.95}, "hydrogens_on_no_anion": 0, "oxygens_with_two_or_more_hydrogens": 2, "quench_ps": 14.1, "structure_from_learned_potential": {"lattice_angstrom": [[11.0, 0.0, 0.0], [-5.5, 9.526, 0.0], [0.0, 0.0, 23.744]], "sites_fractional": [["Mo", 0.1552, 0.6533, 0.0715], ["S", 0.8221, 0.3206, 0.0059], ["S", 0.8225, 0.3197, 0.1366], ["Mo", 0.3225, 0.9883, 0.0711], ["S", 0.9865, 0.6513, 0.0069], ["S", 0.9886, 0.6544, 0.1371], ["Mo", 0.1547, 0.1537, 0.07], ["S", 0.8227, 0.8208, 0.005], ["S", 0.8219, 0.8215, 0.136], ["Mo", 0.322, 0.4883, 0.07], ["S", 0.9886, 0.1543, 0.0047], ["S", 0.9893, 0.1543, 0.1358], ["Mo", 0.4897, 0.821, 0.0711], ["S", 0.1549, 0.488, 0.0051], ["S", 0.1558, 0.4868, 0.1362], ["Mo", 0.4897, 0.3211, 0.0703], ["S", 0.1558, 0.9872, 0.0053], ["S", 0.1557, 0.9888, 0.1363], ["Mo", 0.6554, 0.6539, 0.0706], ["S", 0.3226, 0.321, 0.0049], ["S", 0.322, 0.3217, 0.134], ["Mo", 0.8227, 0.988, 0.0704], ["S", 0.4896, 0.6551, 0.005], ["S", 0.4884, 0.6536, 0.1362], ["Mo", 0.6552, 0.1539, 0.0709], ["S", 0.3223, 0.8209, 0.0065], ["S", 0.3227, 0.8215, 0.137], ["Mo", 0.8205, 0.4862, 0.0719], ["S", 0.4889, 0.1537, 0.0052], ["S", 0.4893, 0.1553, 0.1363], ["Mo", 0.9887, 0.8208, 0.0709], ["S", 0.6563, 0.4879, 0.0053], ["S", 0.654, 0.4879, 0.1367], ["Mo", 0.9894, 0.3204, 0.0707], ["S", 0.6554, 0.9878, 0.0053], ["S", 0.6566, 0.9883, 0.1362], ["O", 0.3363, 0.5882, 0.4285], ["O", 0.4853, 0.9782, 0.3388], ["O", 0.5751, 0.4155, 0.5996], ["O", 0.929, 0.6404, 0.6601], ["O", 0.8151, 0.5236, 0.4308], ["Ti", 0.9532, 0.4942, 0.6964], ["Ti", 0.4868, 0.9355, 0.6894], ["O", 0.3228, 0.6585, 0.7754], ["Ti", 0.3617, 0.8487, 0.803], ["Ti", 0.2689, 0.5881, 0.7097], ["Ti", 0.9507, 0.6765, 0.3706], ["O", 0.7963, 0.5786, 0.3267], ["Ti", 0.4663, 0.1278, 0.3389], ["O", 0.6753, 0.856, 0.5906], ["Ti", 0.8146, 0.9945, 0.5485], ["O", 0.6404, 0.2487, 0.3914], ["O", 0.5598, 0.8144, 0.4148], ["Ti", 0.5781, 0.1469, 0.7833], ["O", 0.037, 0.5746, 0.3749], ["O", 0.1677, 0.0019, 0.7375], ["O", 0.8657, 0.1659, 0.5823], ["O", 0.1615, 0.8638, 0.63], ["O", 0.5576, 0.9466, 0.7637], ["O", 0.3596, 0.4704, 0.7064], ["Ti", 0.2879, 0.8192, 0.5827], ["O", 0.3054, 0.2291, 0.5856], ["Ti", 0.991, 0.2549, 0.6543], ["O", 0.2768, 0.7815, 0.4012], ["O", 0.9345, 0.8757, 0.6765], ["Ti", 0.401, 0.7899, 0.4517], ["O", 0.8087, 0.2805, 0.4833], ["Ti", 0.5025, 0.6116, 0.3956], ["O", 0.5971, 0.5588, 0.5046], ["Ti", 0.8033, 0.0602, 0.7666], ["O", 0.9247, 0.3836, 0.6288], ["O", 0.581, 0.3224, 0.7895], ["O", 0.8497, 0.6374, 0.8609], ["O", 0.3224, 0.036, 0.291], ["O", 0.8202, 0.4846, 0.5496], ["Ti", 0.7735, 0.5567, 0.6127], ["O", 0.2696, 0.908, 0.5225], ["O", 0.7143, 0.007, 0.49], ["O", 0.5594, 0.1352, 0.702], ["Ti", 0.7592, 0.9043, 0.4283], ["O", 0.4209, 0.2815, 0.6904], ["O", 0.1687, 0.7976, 0.7987], ["Ti", 0.1382, 0.1061, 0.7884], ["O", 0.7145, 0.7157, 0.4113], ["O", 0.9802, 0.1242, 0.7884], ["O", 0.3164, 0.2753, 0.2635], ["O", 0.7305, 0.4101, 0.6732], ["O", 0.876, 0.466, 0.767], ["Hf", 0.2195, 0.5488, 0.349], ["O", 0.7621, 0.3734, 0.8728], ["O", 0.6794, 0.6527, 0.6584], ["O", 0.36, 0.7244, 0.5262], ["O", 0.9264, 0.9774, 0.3876], ["O", 0.7525, 0.8678, 0.7598], ["O", 0.9339, 0.7409, 0.7641], ["O", 0.8336, 0.8729, 0.4932], ["O", 0.2893, 0.3727, 0.5044], ["Ti", 0.6642, 0.4303, 0.3688], ["O", 0.3072, 0.2809, 0.7964], ["Ti", 0.0089, 0.1892, 0.4038], ["O", 0.4254, 0.5979, 0.3305], ["O", 0.6465, 0.5673, 0.7667], ["O", 0.4944, 0.0036, 0.4611], ["O", 0.3334, 0.0678, 0.4009], ["Ti", 0.5704, 0.2723, 0.6486], ["Ti", 0.2832, 0.3216, 0.6473], ["O", 0.1204, 0.7772, 0.9069], ["Ti", 0.1555, 0.1936, 0.5285], ["O", 0.7924, 0.0975, 0.3927], ["O", 0.3678, 0.7863, 0.8748], ["O", 0.097, 0.8454, 0.3407], ["Ti", 0.7852, 0.7448, 0.7279], ["O", 0.7456, 0.1706, 0.809], ["O", 0.1472, 0.3871, 0.3002], ["Ti", 0.284, 0.8577, 0.3274], ["O", 0.6327, 0.206, 0.5891], ["Ti", 0.2415, 0.5292, 0.5567], ["O", 0.4653, 0.7446, 0.6774], ["Ti", 0.0055, 0.8781, 0.6105], ["Hf", 0.9662, 0.4612, 0.4508], ["Hf", 0.1151, 0.989, 0.4031], ["O", 0.9914, 0.7855, 0.439], ["Ti", 0.7615, 0.5053, 0.8064], ["Ti", 0.0309, 0.7934, 0.8461], ["Ti", 0.5536, 0.6938, 0.6259], ["O", 0.4148, 0.5314, 0.5909], ["O", 0.0541, 0.3756, 0.4048], ["O", 0.0091, 0.031, 0.5758], ["Ti", 0.3699, 0.0735, 0.4803], ["O", 0.1602, 0.1872, 0.3814], ["O", 0.1892, 0.0731, 0.4834], ["O", 0.5635, 0.3132, 0.3022], ["O", 0.868, 0.7309, 0.568], ["O", 0.3225, 0.8821, 0.717], ["O", 0.0799, 0.9797, 0.8459], ["O", 0.124, 0.6488, 0.7109], ["O", 0.1251, 0.2038, 0.6816], ["O", 0.8344, 0.1271, 0.696], ["O", 0.147, 0.343, 0.5957], ["O", 0.4782, 0.2525, 0.5002], ["O", 0.0793, 0.411, 0.7054], ["O", 0.449, 0.9387, 0.6118], ["Hf", 0.8001, 0.6726, 0.4844], ["Ti", 0.681, 0.131, 0.4376], ["Ti", 0.4565, 0.3891, 0.7539], ["O", 0.2282, 0.626, 0.6155], ["O", 0.2452, 0.7028, 0.2927], ["Ti", 0.1098, 0.8197, 0.7167], ["O", 0.091, 0.5099, 0.5144], ["O", 0.5251, 0.4496, 0.3927], ["O", 0.0083, 0.168, 0.4806], ["O", 0.4274, 0.0351, 0.8245], ["Ti", 0.8072, 0.3032, 0.5664], ["Ti", 0.4615, 0.3972, 0.5348], ["H", 0.2871, 0.176, 0.2688], ["H", 0.202, 0.3454, 0.2869], ["H", 0.3154, 0.288, 0.2232], ["H", 0.4943, 0.331, 0.283], ["H", 0.3465, 0.6901, 0.8753], ["H", 0.7788, 0.2993, 0.8567], ["H", 0.2131, 0.7862, 0.9039], ["H", 0.8371, 0.4305, 0.8983]]}, "structure_after_r2scan": {"lattice_angstrom": [[11.0, 0.0, 0.0], [-5.5, 9.526, 0.0], [0.0, 0.0, 23.744]], "sites_fractional": [["Mo", 0.1335, 0.6703, 0.0784], ["S", 0.801, 0.3376, 0.0128], ["S", 0.801, 0.3362, 0.1441], ["Mo", 0.3006, 0.0038, 0.0779], ["S", 0.9656, 0.6687, 0.0132], ["S", 0.9672, 0.6704, 0.1446], ["Mo", 0.1329, 0.1691, 0.077], ["S", 0.8007, 0.8367, 0.0122], ["S", 0.7999, 0.8365, 0.1437], ["Mo", 0.3004, 0.505, 0.077], ["S", 0.9664, 0.1699, 0.0117], ["S", 0.9679, 0.17, 0.1435], ["Mo", 0.4676, 0.8372, 0.0783], ["S", 0.1332, 0.5047, 0.0118], ["S", 0.1346, 0.5037, 0.1437], ["Mo", 0.4679, 0.3369, 0.0772], ["S", 0.1334, 0.0019, 0.0117], ["S", 0.134, 0.0041, 0.1436], ["Mo", 0.6335, 0.6698, 0.0778], ["S", 0.3005, 0.3369, 0.0113], ["S", 0.3, 0.3377, 0.1411], ["Mo", 0.8004, 0.0036, 0.0779], ["S", 0.4679, 0.6716, 0.0118], ["S", 0.4666, 0.6697, 0.1436], ["Mo", 0.6337, 0.1699, 0.0781], ["S", 0.301, 0.8369, 0.013], ["S", 0.3008, 0.8376, 0.1441], ["Mo", 0.8002, 0.5035, 0.0789], ["S", 0.4676, 0.1696, 0.0118], ["S", 0.4671, 0.1708, 0.1436], ["Mo", 0.9671, 0.8365, 0.0782], ["S", 0.6352, 0.5039, 0.012], ["S", 0.6324, 0.5029, 0.144], ["Mo", 0.968, 0.3371, 0.078], ["S", 0.6336, 0.0035, 0.0122], ["S", 0.6342, 0.0037, 0.144], ["O", 0.3425, 0.5853, 0.425], ["O", 0.4947, 0.9757, 0.3374], ["O", 0.5818, 0.4109, 0.5975], ["O", 0.9315, 0.6326, 0.6601], ["O", 0.8233, 0.5203, 0.4286], ["Ti", 0.9565, 0.4857, 0.6951], ["Ti", 0.4925, 0.9297, 0.6881], ["O", 0.3288, 0.6541, 0.7731], ["Ti", 0.3647, 0.8415, 0.8019], ["Ti", 0.2739, 0.5843, 0.7074], ["Ti", 0.9601, 0.6741, 0.3681], ["O", 0.8047, 0.5761, 0.325], ["Ti", 0.4747, 0.1251, 0.336], ["O", 0.6831, 0.8527, 0.5886], ["Ti", 0.8211, 0.9903, 0.5458], ["O", 0.6491, 0.2466, 0.3893], ["O", 0.5665, 0.8117, 0.4124], ["Ti", 0.5837, 0.1401, 0.7809], ["O", 0.0474, 0.573, 0.3726], ["O", 0.1735, 0.9956, 0.7356], ["O", 0.8725, 0.1623, 0.5798], ["O", 0.1659, 0.8565, 0.6281], ["O", 0.5633, 0.9405, 0.7616], ["O", 0.3622, 0.4637, 0.7036], ["Ti", 0.2931, 0.8143, 0.5808], ["O", 0.3124, 0.2276, 0.5826], ["Ti", 0.9941, 0.2486, 0.6511], ["O", 0.2843, 0.7836, 0.4001], ["O", 0.9422, 0.8692, 0.6741], ["Ti", 0.4076, 0.7877, 0.4495], ["O", 0.8147, 0.277, 0.4803], ["Ti", 0.5101, 0.6105, 0.3929], ["O", 0.6056, 0.5589, 0.5037], ["Ti", 0.8089, 0.053, 0.7643], ["O", 0.9308, 0.3799, 0.6262], ["O", 0.5844, 0.3153, 0.7863], ["O", 0.8521, 0.6311, 0.8588], ["O", 0.3305, 0.0328, 0.2887], ["O", 0.8267, 0.4808, 0.548], ["Ti", 0.7789, 0.5521, 0.6113], ["O", 0.2782, 0.9067, 0.5205], ["O", 0.7212, 0.0029, 0.4873], ["O", 0.5616, 0.1288, 0.6999], ["Ti", 0.7665, 0.9003, 0.4261], ["O", 0.4256, 0.2768, 0.6876], ["O", 0.1729, 0.7893, 0.7972], ["Ti", 0.1438, 0.0964, 0.7882], ["O", 0.7222, 0.7126, 0.4098], ["O", 0.9864, 0.1148, 0.7857], ["O", 0.3256, 0.274, 0.2652], ["O", 0.7344, 0.4016, 0.671], ["O", 0.8801, 0.46, 0.7658], ["Hf", 0.2278, 0.5448, 0.3458], ["O", 0.7611, 0.3637, 0.871], ["O", 0.6851, 0.6474, 0.6558], ["O", 0.3644, 0.7195, 0.5236], ["O", 0.9337, 0.9721, 0.386], ["O", 0.7556, 0.8598, 0.7564], ["O", 0.9402, 0.7367, 0.7626], ["O", 0.8412, 0.8687, 0.4914], ["O", 0.2963, 0.3721, 0.502], ["Ti", 0.6719, 0.4279, 0.3665], ["O", 0.3121, 0.2727, 0.7943], ["Ti", 0.0145, 0.1844, 0.4006], ["O", 0.435, 0.5968, 0.3276], ["O", 0.6526, 0.5602, 0.7641], ["O", 0.5018, 0.0011, 0.4588], ["O", 0.3417, 0.0655, 0.3985], ["Ti", 0.5746, 0.2657, 0.6458], ["Ti", 0.2874, 0.3174, 0.6457], ["O", 0.1216, 0.7624, 0.9063], ["Ti", 0.1626, 0.1923, 0.526], ["O", 0.7999, 0.0933, 0.39], ["O", 0.3772, 0.7847, 0.8735], ["O", 0.1058, 0.8437, 0.3387], ["Ti", 0.7914, 0.7378, 0.7255], ["O", 0.7522, 0.1643, 0.8058], ["O", 0.1584, 0.3863, 0.2959], ["Ti", 0.2928, 0.8561, 0.3254], ["O", 0.6383, 0.2018, 0.5856], ["Ti", 0.2474, 0.5247, 0.5543], ["O", 0.4719, 0.7392, 0.6756], ["Ti", 0.0136, 0.8768, 0.6077], ["Hf", 0.9733, 0.4563, 0.4475], ["Hf", 0.123, 0.986, 0.401], ["O", 0.9989, 0.7824, 0.4365], ["Ti", 0.7649, 0.4982, 0.8052], ["Ti", 0.0355, 0.7838, 0.8458], ["Ti", 0.5596, 0.6898, 0.6236], ["O", 0.4218, 0.5284, 0.5884], ["O", 0.0614, 0.3714, 0.4015], ["O", 0.0166, 0.029, 0.573], ["Ti", 0.3782, 0.0725, 0.4781], ["O", 0.1655, 0.182, 0.3776], ["O", 0.198, 0.0718, 0.4809], ["O", 0.573, 0.3112, 0.2997], ["O", 0.8761, 0.7266, 0.5664], ["O", 0.3271, 0.8733, 0.7147], ["O", 0.0873, 0.9714, 0.8453], ["O", 0.1278, 0.6422, 0.7087], ["O", 0.1271, 0.1963, 0.6778], ["O", 0.8384, 0.1212, 0.6937], ["O", 0.153, 0.3396, 0.593], ["O", 0.487, 0.2529, 0.497], ["O", 0.0835, 0.405, 0.7029], ["O", 0.4542, 0.932, 0.6101], ["Hf", 0.8079, 0.6685, 0.4823], ["Ti", 0.6873, 0.1269, 0.4345], ["Ti", 0.4622, 0.3809, 0.7523], ["O", 0.2355, 0.6222, 0.6134], ["O", 0.2554, 0.7014, 0.291], ["Ti", 0.1124, 0.8121, 0.7146], ["O", 0.0956, 0.5031, 0.5116], ["O", 0.5338, 0.4486, 0.391], ["O", 0.0148, 0.1644, 0.4778], ["O", 0.4295, 0.0295, 0.8204], ["Ti", 0.8132, 0.3001, 0.5633], ["Ti", 0.4687, 0.3951, 0.5326], ["H", 0.2916, 0.1733, 0.2684], ["H", 0.209, 0.3374, 0.286], ["H", 0.3247, 0.2914, 0.2251], ["H", 0.501, 0.3263, 0.2812], ["H", 0.3663, 0.6927, 0.8784], ["H", 0.7851, 0.2942, 0.8563], ["H", 0.2167, 0.7767, 0.9053], ["H", 0.8203, 0.4119, 0.9029]]}, "definitions": "The barrier for holes is the channel's valence edge less the insulator's, and that for electrons is the insulator's conduction edge less the channel's. By our own rule, the glass's valence edge passes over one filled level for every 20 anions, which in oxides usually puts it 0.2 to 0.7 eV under the highest, and with nitrogen can put it further. Its conduction edge passes over up to as many empty levels that are spread over fewer than ten atoms.", "run_times": ["r²SCAN and HSE06 on the channel in our DFT code, 2 runs (3 to 12 atoms): 8 to 30 s each on 16 vCPUs (AMD EPYC, Intel Xeon).", "melt, quench and vibrations of the glass with PET-MAD, 6 runs (102 atoms): 2,514 to 2,715 s each on 4 vCPUs (AMD EPYC).", "r²SCAN relaxation of the glass in our DFT code, 6 runs (102 atoms): 183 to 696 s each on 16 vCPUs (AMD EPYC, Intel Xeon).", "levels of the glass in our DFT code, once with HSE06 and twice with dielectric-dependent PBE0, 6 runs (102 atoms): 294 to 531 s each on 16 vCPUs (AMD EPYC, Intel Xeon).", "melt and quench of the film with PET-MAD, 16 runs (126 atoms): 794 to 2,657 s each on 4 vCPUs (AMD EPYC, Intel Xeon).", "relaxation of the sheet on the film with PET-MAD and D3, 16 runs (162 atoms): 258 to 628 s each on 4 vCPUs (AMD EPYC, Intel Xeon).", "r²SCAN+rVV10 relaxation of the stack in our DFT code, 16 runs (162 atoms): 73 to 143 s each on 16 vCPUs (AMD EPYC, Intel Xeon)."]}